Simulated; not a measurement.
{"formula": "RbLiTeO4", "space_group": "I-4", "property": "spin–orbit splittings at the band edges", "method": {"name": "r²SCAN with spin–orbit coupling", "program": "dft", "known_error": "In our tests on 11 semiconductors with no atom heavier than tellurium, r²SCAN's split-off energies were typically 5% under the measured ones (in Carrier and Wei, arXiv:cond-mat/0403409), while its gaps are usually too narrow, and its spin splittings have had only one test against measurement (Sakano et al., arXiv:1205.3005)."}, "notes": ["The bands, and so the gap, were made self-consistent with spin–orbit coupling, with no atom moved.", "The remaining notes are on the crystal's structure and ground state.", "The gap in r²SCAN is typically 20 to 30% too narrow, by our tests."], "structure": {"cell": {"a": 5.806, "c": 7.679}, "sites": [["Rb", "2a", 0, 0, 0], ["Li", "2c", 0, 0.5, 0.25], ["Te", "2b", 0, 0, 0.5], ["O", "8g", 0.1187, 0.2271, 0.3636]], "relaxed_in": "r²SCAN", "starting_structure": "a calculated one from the Alexandria database"}, "values": {"r²SCAN_gap_without_the_coupling_eV": 3.72, "r²SCAN_gap_with_the_coupling_eV": 3.72, "valence_top_at": "Γ", "conduction_bottom_at": "Γ", "valence_spin_splitting_meV": 0, "valence_spin_splitting_coefficient_α_eV_Å": "under 0.05", "conduction_spin_splitting_meV": 0, "conduction_spin_splitting_coefficient_α_eV_Å": "under 0.05"}, "ground_state": {"method": "r²SCAN", "program": "dft", "energy_above_hull_meV_per_atom": 39, "magnetic_order": "none"}, "notes_on_the_results": {"notes": ["Without the coupling, neither edge is a threefold level that lies clear of the other bands, so no split-off energy is given.", "Spins at the valence edge: the band's two branches lie within 1 meV of each other. Near Γ they have no splitting that is linear in k, or one with a coefficient under 0.05 eV Å.", "Spins at the conduction edge: the band's two branches lie within 1 meV of each other. Near Γ they have no splitting that is linear in k, or one with a coefficient under 0.05 eV Å."]}, "run_times": {"this_property": ["r²SCAN+SOC single point with band energies (7 atoms, 4×4×4 k-mesh, with a search for the band edges over many further k-points): 13 s on 16 vCPUs (Intel Xeon)."]}}